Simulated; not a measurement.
{"formula": "SiC", "space_group": "R3m", "property": "infrared spectrum", "method": {"name": "r²SCAN, from the harmonic vibrations at Γ and the Born charges", "program": "dft", "known_error": "In our tests of r²SCAN on 200 measured infrared and Raman lines of 41 crystals, half of the frequencies were within 1.6% and nine in ten within 7%, soft ones worst, but no intensity was compared with a measurement."}, "notes": ["By symmetry, the optical modes are 21A1 + 21E, seen in both Raman and infrared spectra.", "Only a few kinds of bond are examined in naming a mode's motion, so it may also stretch others.", "The lines are at their harmonic, transverse frequencies. Stability away from Γ wasn't calculated. Intensities are areas, averaged over directions and for a mole of the formula as it's written. A relative one has the largest as 100. Brackets give the direction of the field that is absorbed. Only the main shares of the kinetic energy are given.", "The remaining notes are on the crystal's structure and ground state.", "The gap in r²SCAN is typically 20 to 30% too narrow, by our tests."], "structure": {"cell": {"a": 3.078, "c": 83.093}, "sites": [["Si", "3a", 0, 0, 0], ["Si", "3a", 0, 0, 0.0606], ["Si", "3a", 0, 0, 0.1213], ["Si", "3a", 0, 0, 0.2424], ["Si", "3a", 0, 0, 0.3031], ["Si", "3a", 0, 0, 0.4243], ["Si", "3a", 0, 0, 0.5152], ["Si", "3a", 0, 0, 0.6061], ["Si", "3a", 0, 0, 0.697], ["Si", "3a", 0, 0, 0.8182], ["Si", "3a", 0, 0, 0.8788], ["C", "3a", 0, 0, 0.0227], ["C", "3a", 0, 0, 0.0833], ["C", "3a", 0, 0, 0.144], ["C", "3a", 0, 0, 0.2652], ["C", "3a", 0, 0, 0.3258], ["C", "3a", 0, 0, 0.4471], ["C", "3a", 0, 0, 0.538], ["C", "3a", 0, 0, 0.6289], ["C", "3a", 0, 0, 0.7198], ["C", "3a", 0, 0, 0.8409], ["C", "3a", 0, 0, 0.9016]], "relaxed_in": "r²SCAN", "starting_structure": "a calculated one from the Materials Project"}, "values": {"infrared_active_lines": 42, "strongest_line_cm-1": 800, "its_intensity_km_per_mol": 1684, "total_intensity_km_per_mol": 2587, "highest_polar_longitudinal_frequency_cm-1": 978, "lines": [{"frequency_cm-1": 86, "symmetry": "E (⊥ c)", "relative_intensity": 0, "raman_active": true, "kinetic_energy": "Si 71%, C 29%"}, {"frequency_cm-1": 86, "symmetry": "E (⊥ c)", "relative_intensity": 0, "raman_active": true, "kinetic_energy": "Si 71%, C 29%"}, {"frequency_cm-1": 158, "symmetry": "E (⊥ c)", "relative_intensity": 0, "raman_active": true, "kinetic_energy": "Si 72%, C 28%"}, {"frequency_cm-1": 159, "symmetry": "A1 (∥ c)", "relative_intensity": 0, "raman_active": true, "kinetic_energy": "Si 71%, C 29%"}, {"frequency_cm-1": 159, "symmetry": "A1 (∥ c)", "relative_intensity": 0, "raman_active": true, "kinetic_energy": "Si 71%, C 29%"}, {"frequency_cm-1": 162, "symmetry": "E (⊥ c)", "relative_intensity": 0, "raman_active": true, "kinetic_energy": "Si 72%, C 28%"}, {"frequency_cm-1": 215, "symmetry": "E (⊥ c)", "relative_intensity": 0, "raman_active": true, "kinetic_energy": "Si 73%, C 27%"}, {"frequency_cm-1": 216, "symmetry": "E (⊥ c)", "relative_intensity": 0, "raman_active": true, "kinetic_energy": "Si 73%, C 27%"}, {"frequency_cm-1": 251, "symmetry": "E (⊥ c)", "relative_intensity": 0, "raman_active": true, "kinetic_energy": "Si 74%, C 26%"}, {"frequency_cm-1": 253, "symmetry": "E (⊥ c)", "relative_intensity": 0, "raman_active": true, "kinetic_energy": "Si 74%, C 26%"}, {"frequency_cm-1": 269, "symmetry": "E (⊥ c)", "relative_intensity": 0, "raman_active": true, "kinetic_energy": "Si 75%, C 25%"}, {"frequency_cm-1": 269, "symmetry": "E (⊥ c)", "relative_intensity": 0, "raman_active": true, "kinetic_energy": "Si 75%, C 25%"}, {"frequency_cm-1": 307, "symmetry": "A1 (∥ c)", "relative_intensity": 0, "raman_active": true, "kinetic_energy": "Si 73%, C 27%"}, {"frequency_cm-1": 310, "symmetry": "A1 (∥ c)", "relative_intensity": 0, "raman_active": true, "kinetic_energy": "Si 73%, C 27%"}, {"frequency_cm-1": 438, "symmetry": "A1 (∥ c)", "relative_intensity": 0, "raman_active": true, "kinetic_energy": "Si 77%, C 23%"}, {"frequency_cm-1": 440, "symmetry": "A1 (∥ c)", "relative_intensity": 0, "raman_active": true, "kinetic_energy": "Si 77%, C 23%"}, {"frequency_cm-1": 542, "symmetry": "A1 (∥ c)", "relative_intensity": 0, "raman_active": true, "kinetic_energy": "Si 85%"}, {"frequency_cm-1": 545, "symmetry": "A1 (∥ c)", "relative_intensity": 0, "raman_active": true, "kinetic_energy": "Si 85%"}, {"frequency_cm-1": 606, "symmetry": "A1 (∥ c)", "relative_intensity": 0, "raman_active": true, "kinetic_energy": "Si 97%"}, {"frequency_cm-1": 607, "symmetry": "A1 (∥ c)", "relative_intensity": 0, "raman_active": true, "kinetic_energy": "Si 97%"}, {"frequency_cm-1": 769, "symmetry": "E (⊥ c)", "relative_intensity": 0, "raman_active": true, "kinetic_energy": "C 74%, Si 26%", "motion": "stretches Si–C"}, {"frequency_cm-1": 770, "symmetry": "E (⊥ c)", "relative_intensity": 0, "raman_active": true, "kinetic_energy": "C 74%, Si 26%", "motion": "stretches Si–C"}, {"frequency_cm-1": 772, "symmetry": "E (⊥ c)", "relative_intensity": 0, "raman_active": true, "kinetic_energy": "C 74%, Si 26%", "motion": "stretches Si–C"}, {"frequency_cm-1": 774, "symmetry": "E (⊥ c)", "relative_intensity": 0, "raman_active": true, "kinetic_energy": "C 74%, Si 26%", "motion": "stretches Si–C"}, {"frequency_cm-1": 782, "symmetry": "E (⊥ c)", "relative_intensity": 0, "raman_active": true, "kinetic_energy": "C 73%, Si 27%", "motion": "stretches Si–C"}, {"frequency_cm-1": 784, "symmetry": "E (⊥ c)", "relative_intensity": 0, "raman_active": true, "kinetic_energy": "C 73%, Si 27%", "motion": "stretches Si–C"}, {"frequency_cm-1": 789, "symmetry": "A1 (∥ c)", "relative_intensity": 53, "raman_active": true, "kinetic_energy": "C 70%, Si 30%", "motion": "stretches Si–C"}, {"frequency_cm-1": 790, "symmetry": "E (⊥ c)", "relative_intensity": 0, "raman_active": true, "kinetic_energy": "C 72%, Si 28%", "motion": "stretches Si–C"}, {"frequency_cm-1": 791, "symmetry": "E (⊥ c)", "relative_intensity": 0, "raman_active": true, "kinetic_energy": "C 72%, Si 28%", "motion": "stretches Si–C"}, {"frequency_cm-1": 797, "symmetry": "E (⊥ c)", "relative_intensity": 0, "raman_active": true, "kinetic_energy": "C 71%, Si 29%", "motion": "stretches Si–C"}, {"frequency_cm-1": 798, "symmetry": "E (⊥ c)", "relative_intensity": 0, "raman_active": true, "kinetic_energy": "C 71%, Si 29%", "motion": "stretches Si–C"}, {"frequency_cm-1": 800, "symmetry": "E (⊥ c)", "relative_intensity": 100, "raman_active": true, "kinetic_energy": "C 70%, Si 30%", "motion": "stretches Si–C"}, {"frequency_cm-1": 850, "symmetry": "A1 (∥ c)", "relative_intensity": 0, "raman_active": true, "kinetic_energy": "C 97%", "motion": "stretches Si–C"}, {"frequency_cm-1": 850, "symmetry": "A1 (∥ c)", "relative_intensity": 0, "raman_active": true, "kinetic_energy": "C 97%", "motion": "stretches Si–C"}, {"frequency_cm-1": 880, "symmetry": "A1 (∥ c)", "relative_intensity": 0, "raman_active": true, "kinetic_energy": "C 85%", "motion": "stretches Si–C"}, {"frequency_cm-1": 881, "symmetry": "A1 (∥ c)", "relative_intensity": 0, "raman_active": true, "kinetic_energy": "C 85%", "motion": "stretches Si–C"}, {"frequency_cm-1": 917, "symmetry": "A1 (∥ c)", "relative_intensity": 0, "raman_active": true, "kinetic_energy": "C 77%, Si 23%", "motion": "stretches Si–C"}, {"frequency_cm-1": 918, "symmetry": "A1 (∥ c)", "relative_intensity": 0, "raman_active": true, "kinetic_energy": "C 77%, Si 23%", "motion": "stretches Si–C"}, {"frequency_cm-1": 945, "symmetry": "A1 (∥ c)", "relative_intensity": 0, "raman_active": true, "kinetic_energy": "C 73%, Si 27%", "motion": "stretches Si–C"}, {"frequency_cm-1": 950, "symmetry": "A1 (∥ c)", "relative_intensity": 0, "raman_active": true, "kinetic_energy": "C 73%, Si 27%", "motion": "stretches Si–C"}, {"frequency_cm-1": 966, "symmetry": "A1 (∥ c)", "relative_intensity": 0, "raman_active": true, "kinetic_energy": "C 71%, Si 29%", "motion": "stretches Si–C"}, {"frequency_cm-1": 967, "symmetry": "A1 (∥ c)", "relative_intensity": 0, "raman_active": true, "kinetic_energy": "C 71%, Si 29%", "motion": "stretches Si–C"}]}, "measured": ["Measured on SiC (zincblende, F-43m): zone-centre LO phonon 962 cm⁻¹ (298 K).", "Measured on SiC (phase not stated): zone-centre LO phonon 969.66 cm⁻¹."], "ground_state": {"method": "r²SCAN", "program": "dft", "energy_above_hull_meV_per_atom": 0, "magnetic_order": "none"}, "notes_on_the_results": {"notes": ["The Born charges, as means over directions and each element's atoms, are 2.73 for Si and −2.73 for C."]}, "run_times": {"this_property": ["r²SCAN DFPT Γ-point phonons, permittivity and Born charges with their ground state (22 atoms, 64 k-points, further k-points of its own for the field's response): 52 s on 16 vCPUs (AMD EPYC)."]}}